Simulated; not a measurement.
{"material": "amorphous SiO₂/largely crystalline HfO₂ with an oxide layer of 50% Ce and 50% Y", "family": "dipole layers between amorphous silica and largely crystalline hafnia", "design": {"dopant": "Y", "codopant": "Ce", "share": 50}, "added_cations_1e14_per_cm2": {"Ce": 3.63, "Y": 3.63}, "method": "Learned potentials made this structure. NEP89 quenched the two films, and PET-MAD relaxed them, and then, with every mass set to 25 u, melted the middle of the stack at 5000 K, held it at 3200 K for 4.5 ps, cooled it to 1400 K in 9 ps and then to 100 K, and relaxed it. r²SCAN at 500 eV (PAW, Γ point, dipole correction) then relaxed it for up to 12 steps, towards 0.12 eV/Å. Atoms tagged 0 stayed where the potentials put them, and those tagged 2 moved as one body. The undoped stacks' and crystalline oxides' values were calculated beforehand in the DFT code, with the same PAW files. A threshold shift is the vacuum step of a blank, which is the same stack with a layer of HfO₂, less this stack's.", "check_against_measurements": "This method missed its check: for six elements, differences between mean shifts were 0.32 V off, where 0.25 was allowed and predicting no change gives 0.44. That supports a large change's direction, and not its size. The other quantities are unchecked. No measured shift was compared for Ce. Measured with Y alone, in other stacks: −0.14 V for 0.1 nm of its oxide, and −0.22 V for 0.7 nm (Zheng et al., IEEE Transactions on Electron Devices, 2022).", "limits": "There is no silicon channel, gate metal or fixed charge, and the layer was put at the interface by hand. The potentials have no explicit long-range electrostatics. PET-MAD's energies favour large dipoles more than r²SCAN's do, so it probably exaggerates differences between layers. The slab's free faces can set its gap. The melt's height is fixed by an assumed volume for each oxide, which the added thickness mostly repeats.", "note": "This is one small glass. Its step scatters from glass to glass by 0.6 to 1.2 V, depending on the layer, so only the mean of many is a prediction. A state's shares are as the DFT code divides it among the atoms, and another division would give other shares.", "zero_of_the_shifts": "The blank only adds HfO₂ to HfO₂, which should shift nothing, yet its vacuum step lies 0.26 ± 0.05 V from that of the stack with no layer, for an unknown cause. So the zero of these shifts is unsure by about that much, and those from the blank were mostly more negative than the measured ones.", "threshold_shift_of_all_cells_V": {"mean": -0.413, "standard_error": 0.062, "cells": 125, "mean_from_the_stack_with_no_layer": -0.145}, "r2SCAN": {"vacuum_step_hafnia_less_silica_eV": -1.217, "slab_gap_eV": 1.339, "highest_filled_state_shares": {"O": 0.93, "Si": 0.0, "Hf": 0.04, "Ce": 0.02, "Y": 0.01}, "lowest_empty_state_shares": {"O": 0.04, "Si": 0.0, "Hf": 0.0, "Ce": 0.95, "Y": 0.0}, "threshold_shift_V": -0.368, "largest_force_left_eV_per_angstrom": 1.052, "dopants": {"Ce": {"effective_coordination_number": 5.12, "oxygen_bond_angstrom": 2.217, "share_of_its_oxygens_on_Si": 0.23, "share_of_its_oxygens_on_Hf": 0.77}, "Y": {"effective_coordination_number": 4.75, "oxygen_bond_angstrom": 2.204, "share_of_its_oxygens_on_Si": 0.37, "share_of_its_oxygens_on_Hf": 0.68}}, "Si_O_Si_bridges": 43, "oxygens_on_one_Si": 10, "O_O_bonds": 0}, "structure_from_the_learned_potentials": {"cell_angstrom": [10.5, 10.5, 29.0], "elements": "O O Si O O O O Si O O O Si O O O Si O Si Si O O O O O O O Si O Si Si O O O Si O O Si O Si O Si O O O O Si O O Si O Si O O O O Si O O Si O O Si Si O O Si Si O Si Si O O O Hf O Hf O Hf Hf Hf Hf Hf O O O O O Hf O O O O O O O Hf O Hf O Hf O Hf O O Hf O Hf O Hf O O O Hf O O O O Hf O O O O O Hf O Hf Hf O O O Hf O Hf O O O O Hf O Hf O O O O O Ce Y O O O O O Ce Ce Y O O O O Y O O Ce O O Y", "tags": "0111011001111001111101001101100101010000011001100000110001111011000011011112221212222212111212112221222111221211112221221212112112111111222221211111111111111111111111", "positions_angstrom": [[8.967, 6.445, 8.12], [10.292, 1.632, 12.259], [8.901, 4.531, 11.796], [4.746, 6.691, 9.807], [9.405, 0.626, 8.006], [8.681, 6.098, 12.259], [9.374, 4.707, 10.255], [9.169, 3.607, 6.251], [5.308, 5.463, 5.292], [1.141, 5.91, 11.932], [9.427, 9.864, 13.16], [7.407, 6.994, 11.739], [4.114, 7.512, 12.389], [7.286, 8.563, 7.884], [1.901, 3.538, 7.533], [0.381, 2.748, 13.294], [8.794, 0.195, 10.609], [2.076, 4.375, 8.894], [9.803, 10.377, 9.386], [2.818, 9.399, 9.574], [4.008, 9.13, 7.373], [3.696, 4.597, 8.931], [6.119, 5.39, 7.725], [0.86, 5.498, 8.793], [5.381, 10.079, 11.117], [5.87, 2.942, 13.726], [3.455, 10.267, 8.368], [7.551, 3.666, 11.742], [2.007, 10.202, 10.739], [6.698, 5.622, 6.173], [3.082, 10.198, 5.211], [0.748, 0.329, 9.914], [2.336, 0.606, 7.544], [9.035, 0.591, 12.169], [7.866, 4.524, 5.826], [9.81, 3.966, 13.018], [9.377, 0.523, 6.379], [7.292, 7.122, 5.817], [1.704, 3.716, 5.93], [3.676, 7.601, 5.077], [1.979, 0.696, 5.949], [1.465, 9.198, 11.884], [6.126, 5.986, 11.823], [3.804, 6.419, 7.257], [4.608, 0.813, 8.891], [2.065, 4.581, 11.753], [5.466, 2.177, 11.176], [8.884, 2.026, 5.927], [8.414, 7.812, 8.794], [9.402, 3.874, 7.836], [4.685, 5.792, 8.448], [0.396, 0.261, 5.802], [1.79, 3.759, 10.365], [0.581, 2.063, 14.748], [2.661, 4.949, 5.367], [9.754, 5.168, 8.741], [0.123, 4.007, 5.569], [4.182, 8.817, 14.587], [6.576, 2.516, 12.342], [1.808, 3.481, 12.931], [7.722, 7.433, 10.21], [7.172, 8.71, 6.25], [3.631, 7.456, 13.997], [3.086, 0.876, 11.151], [8.358, 9.813, 5.881], [4.127, 9.036, 5.756], [3.829, 6.07, 5.674], [2.122, 2.226, 5.374], [4.6, 6.292, 11.39], [4.67, 0.88, 10.571], [5.762, 9.239, 5.584], [9.69, 8.774, 9.077], [7.442, 4.614, 20.216], [8.859, 6.346, 16.189], [0.443, 9.85, 20.174], [3.92, 9.54, 22.388], [0.418, 5.659, 23.868], [2.167, 1.704, 23.492], [5.741, 0.702, 16.304], [7.415, 4.296, 22.398], [5.696, 5.943, 19.77], [2.168, 6.956, 23.496], [9.158, 5.707, 21.916], [7.42, 8.104, 23.923], [9.156, 0.456, 21.905], [0.418, 8.102, 23.919], [5.72, 7.383, 18.259], [0.417, 4.293, 22.394], [9.572, 7.521, 14.667], [5.79, 10.074, 18.028], [9.299, 7.194, 18.058], [5.67, 8.426, 22.107], [0.502, 1.877, 20.186], [2.166, 5.706, 21.913], [9.524, 2.008, 18.183], [0.408, 8.671, 18.427], [7.415, 2.851, 23.921], [7.417, 9.542, 22.388], [9.164, 3.18, 22.104], [9.166, 5.904, 19.804], [9.167, 8.426, 22.104], [0.416, 9.541, 22.39], [7.412, 0.409, 23.862], [5.529, 4.679, 18.231], [7.446, 8.45, 18.437], [0.438, 7.16, 19.937], [9.163, 1.706, 23.49], [5.666, 3.18, 22.107], [2.226, 0.767, 19.787], [5.669, 5.708, 21.915], [2.038, 4.693, 18.308], [2.065, 7.332, 17.88], [0.433, 3.313, 18.745], [3.421, 4.074, 16.282], [3.919, 0.406, 23.861], [2.169, 3.177, 22.102], [0.418, 2.85, 23.914], [9.178, 0.721, 19.756], [5.665, 0.457, 21.903], [3.918, 8.101, 23.919], [3.853, 4.514, 20.201], [2.168, 8.427, 22.104], [7.519, 7.102, 19.952], [5.669, 6.955, 23.501], [6.641, 10.292, 14.846], [3.863, 3.494, 18.276], [5.665, 1.702, 23.491], [0.301, 9.61, 16.391], [3.858, 7.063, 19.974], [0.409, 0.409, 23.861], [5.718, 0.612, 19.86], [9.099, 9.767, 18.37], [2.151, 6.046, 19.832], [7.692, 8.089, 16.428], [7.575, 1.215, 12.615], [7.33, 1.787, 19.632], [7.414, 5.66, 23.878], [9.166, 6.957, 23.5], [3.914, 2.849, 23.921], [3.918, 4.293, 22.395], [2.164, 0.454, 21.908], [7.25, 8.172, 12.772], [3.917, 5.659, 23.87], [0.155, 5.372, 15.971], [7.333, 9.782, 20.238], [0.261, 7.689, 12.862], [3.917, 8.553, 18.389], [4.094, 1.825, 19.513], [2.009, 2.135, 18.073], [3.636, 5.049, 11.748], [5.354, 2.585, 17.012], [7.45, 4.937, 16.028], [2.11, 5.738, 16.094], [7.542, 3.219, 17.824], [5.411, 4.345, 15.277], [7.58, 1.509, 16.592], [2.112, 9.978, 18.245], [9.339, 4.61, 18.218], [3.694, 0.637, 15.984], [5.654, 9.484, 13.091], [3.938, 9.874, 20.236], [2.015, 7.3, 14.254], [1.687, 0.73, 16.159], [4.197, 6.128, 14.766], [0.393, 4.602, 20.32], [8.741, 9.611, 15.255]]}, "structure_after_r2SCAN": {"cell_angstrom": [10.5, 10.5, 29.0], "elements": "O O Si O O O O Si O O O Si O O O Si O Si Si O O O O O O O Si O Si Si O O O Si O O Si O Si O Si O O O O Si O O Si O Si O O O O Si O O Si O O Si Si O O Si Si O Si Si O O O Hf O Hf O Hf Hf Hf Hf Hf O O O O O Hf O O O O O O O Hf O Hf O Hf O Hf O O Hf O Hf O Hf O O O Hf O O O O Hf O O O O O Hf O Hf Hf O O O Hf O Hf O O O O Hf O Hf O O O O O Ce Y O O O O O Ce Ce Y O O O O Y O O Ce O O Y", "tags": "0111011001111001111101001101100101010000011001100000110001111011000011011112221212222212111212112221222111221211112221221212112112111111222221211111111111111111111111", "positions_angstrom": [[8.967, 6.445, 8.12], [10.121, 1.868, 12.097], [8.844, 4.631, 11.798], [4.777, 6.704, 9.776], [9.405, 0.626, 8.006], [8.656, 6.203, 12.231], [9.317, 4.726, 10.253], [9.169, 3.607, 6.251], [5.308, 5.463, 5.292], [1.176, 5.941, 11.82], [9.447, 9.976, 12.923], [7.363, 7.078, 11.737], [4.057, 7.673, 12.157], [7.286, 8.563, 7.884], [1.901, 3.538, 7.533], [0.279, 2.878, 13.207], [8.683, 0.319, 10.486], [2.08, 4.379, 8.882], [9.774, 10.397, 9.378], [2.795, 9.438, 9.584], [4.008, 9.13, 7.373], [3.696, 4.604, 8.936], [6.119, 5.39, 7.725], [0.86, 5.498, 8.793], [5.36, 10.216, 11.184], [5.831, 2.815, 13.895], [3.455, 10.267, 8.368], [7.475, 3.785, 11.883], [2.025, 10.304, 10.723], [6.698, 5.622, 6.173], [3.082, 10.198, 5.211], [0.696, 0.346, 9.958], [2.336, 0.606, 7.544], [8.968, 0.724, 12.024], [7.866, 4.524, 5.826], [9.791, 4.157, 13.017], [9.377, 0.523, 6.379], [7.292, 7.122, 5.817], [1.704, 3.716, 5.93], [3.676, 7.601, 5.077], [1.979, 0.696, 5.949], [1.579, 9.372, 11.953], [6.084, 6.069, 11.895], [3.804, 6.419, 7.257], [4.608, 0.813, 8.891], [2.087, 4.598, 11.702], [5.403, 2.316, 11.203], [8.884, 2.026, 5.927], [8.414, 7.812, 8.794], [9.402, 3.874, 7.836], [4.685, 5.792, 8.448], [0.396, 0.261, 5.802], [1.806, 3.74, 10.341], [0.399, 2.126, 14.615], [2.661, 4.949, 5.367], [9.754, 5.168, 8.741], [0.123, 4.007, 5.569], [4.226, 9.141, 14.337], [6.498, 2.592, 12.395], [1.763, 3.515, 12.882], [7.672, 7.451, 10.191], [7.172, 8.71, 6.25], [3.694, 7.774, 13.753], [3.057, 1.022, 11.067], [8.358, 9.813, 5.881], [4.127, 9.036, 5.756], [3.829, 6.07, 5.674], [2.122, 2.226, 5.374], [4.582, 6.363, 11.355], [4.655, 0.983, 10.567], [5.762, 9.239, 5.584], [9.681, 8.776, 9.144], [7.508, 5.184, 19.77], [9.06, 6.598, 16.047], [0.5, 10.399, 19.765], [4.02, 10.108, 21.99], [0.518, 6.227, 23.47], [2.267, 2.272, 23.094], [6.009, 1.441, 15.846], [7.515, 4.864, 22.0], [5.78, 6.522, 19.347], [2.268, 7.524, 23.098], [9.258, 6.274, 21.518], [7.52, 8.672, 23.525], [9.256, 1.024, 21.507], [0.518, 8.67, 23.521], [5.816, 7.937, 17.849], [0.517, 4.861, 21.996], [9.865, 7.76, 14.516], [5.996, 10.636, 17.639], [9.559, 7.788, 17.732], [5.77, 8.994, 21.709], [0.583, 2.431, 19.81], [2.266, 6.273, 21.515], [9.513, 2.616, 17.894], [0.56, 9.203, 18.068], [7.515, 3.419, 23.523], [7.517, 10.11, 21.99], [9.264, 3.748, 21.706], [9.331, 6.546, 19.444], [9.267, 8.994, 21.706], [0.516, 10.109, 21.992], [7.512, 0.977, 23.464], [5.536, 5.287, 17.743], [7.504, 9.031, 18.021], [0.586, 7.737, 19.662], [9.263, 2.273, 23.092], [5.766, 3.747, 21.709], [2.291, 1.314, 19.454], [5.769, 6.276, 21.517], [2.142, 5.214, 17.997], [2.187, 7.84, 17.551], [0.501, 3.834, 18.363], [3.626, 4.375, 16.03], [4.019, 0.974, 23.463], [2.269, 3.744, 21.704], [0.518, 3.417, 23.516], [9.219, 1.234, 19.36], [5.765, 1.024, 21.505], [4.018, 8.669, 23.521], [4.007, 5.137, 19.844], [2.268, 8.994, 21.706], [7.632, 7.686, 19.518], [5.769, 7.523, 23.103], [7.004, 10.537, 14.941], [3.924, 3.957, 18.119], [5.765, 2.27, 23.093], [0.635, 9.945, 16.03], [3.981, 7.65, 19.585], [0.509, 0.977, 23.463], [5.768, 1.236, 19.412], [9.189, 10.352, 17.828], [2.282, 6.638, 19.464], [7.861, 8.284, 16.112], [7.48, 1.252, 12.528], [7.424, 2.359, 19.39], [7.514, 6.227, 23.48], [9.266, 7.524, 23.102], [4.014, 3.416, 23.523], [4.018, 4.861, 21.997], [2.264, 1.022, 21.51], [7.256, 8.278, 12.749], [4.017, 6.226, 23.472], [0.376, 5.533, 15.662], [7.454, 10.369, 19.827], [0.352, 7.768, 12.645], [4.059, 9.133, 17.984], [4.02, 2.432, 19.553], [2.124, 2.663, 17.728], [3.652, 5.089, 11.747], [5.418, 2.734, 17.477], [7.542, 5.416, 15.769], [2.268, 6.064, 15.858], [7.553, 3.876, 17.699], [5.552, 4.828, 15.116], [7.603, 2.649, 16.033], [2.262, 10.537, 17.866], [9.424, 5.281, 17.816], [3.985, 1.216, 15.461], [5.919, 9.82, 13.159], [4.068, 10.404, 19.819], [2.099, 7.537, 14.03], [1.985, 1.135, 15.817], [4.33, 6.496, 14.552], [0.465, 5.148, 19.915], [9.107, 9.755, 15.088]]}, "run_times": ["melt and quench of 2 cells with the learned potential PET-MAD, 64 runs (166 atoms): 2,122 to 6,489 s each on 4 vCPUs (AMD EPYC, Intel Xeon).", "r²SCAN relaxation, 128 runs (166 atoms): 437 to 18,633 s each on 16 vCPUs (AMD EPYC, Intel Xeon).", "HSE06 single point, 4 runs (166 atoms): 492 to 839 s each on 16 vCPUs (AMD EPYC)."]}